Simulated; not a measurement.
{"formula": "Ca2FeTaO6", "space_group": "P2_1/c", "property": "phonon spectrum", "method": {"name": "harmonic phonons by finite displacements in r²SCAN+U", "program": "The DFT code for the forces and phonopy 4.13 for the interpolation, with our own scripts for the force constants and sums", "known_error": "In our tests of r²SCAN on magnetic insulators, mostly with a U, the highest optical frequency at Γ, without any longitudinal shift, was typically 1% from the measured one and at worst 35% (17 crystals), and the entropy, which lacks the spins' part, up to 22% too low (4)."}, "notes": ["The force constants are from frozen waves at 8 distinct wavevectors, on a superlattice that is at least 10 Å across.", "The LO–TO splitting is from Born charges and ε∞ found by perturbation theory with PBEsol+U, on the crystal as relaxed in PBEsol+U, with a U of 3.5 eV on Fe, so the longitudinal modes and the highest frequency are less sure than the rest.", "The sums over the modes are given whether or not the crystal survives to each temperature, and leave out anharmonicity, thermal expansion and the spins' part.", "An instability between the calculated wavevectors could be missed, as could a weak one to a uniform strain.", "The Debye temperature is that of a Debye spectrum with the same mean frequency, and can lie far from the usual one, which rests on the sound waves.", "The dispersion's lines are in the reciprocal axes of the conventional cell, and run from Γ up to the wave that doubles the primitive cell. A point with * is interpolated, which is least sure for the lowest branches, and can make a real mode imaginary. At ζ = 0 the longitudinal modes have their shift for that direction.", "Wavevectors q are in the reciprocal axes of the conventional cell.", "The values leave out spin–orbit coupling.", "The remaining notes are on the crystal's structure and ground state.", "In our tests on oxides, the gap in r²SCAN with a U missed measured ones by 0.5 eV on average, and was about as often too wide as too narrow.", "r²SCAN+U can choose the wrong magnetic order, or give one to a crystal that really has none."], "caution": "The crystal's structure or ground state is in some doubt; see the notes after the results.", "structure": {"cell": {"a": 5.428, "b": 5.566, "c": 9.441, "beta": 124.91}, "sites": [["Ca", "4e", 0.2371, 0.0486, 0.7486], ["Fe", "2a", 0, 0, 0], ["Ta", "2d", 0.5, 0, 0.5], ["O", "4e", 0.1612, 0.2026, 0.4546], ["O", "4e", 0.2511, 0.7089, 0.4518], ["O", "4e", 0.3417, 0.0272, 0.2523]], "relaxed_in": "r²SCAN+U (U = 2.5 eV on Fe)", "starting_structure": "a guess, made by putting other elements into another crystal's structure, and relaxing or resizing it with learned potentials"}, "values": {"has_imaginary_modes": false, "highest_frequency_cm-1": 813, "optical_frequencies_at_gamma_cm-1": [93, 104, 134, 148, 153, 154, 161, 169, 177, 186, 191, 199, 201, 204, 207, 211, 213, 220, 222, 223, 244, 254, 258, 263, 272, 284, 285, 286, 292, 318, 325, 326, 327, 328, 345, 362, 364, 390, 411, 417, 450, 450, 456, 468, 481, 529, 541, 547, 554, 557, 557, 560, 562, 569, 738, 788, 813], "frequencies_at_zone_boundary_cm-1": {"q = (0, 0, 1/2)": [74, 74, 80, 80, 135, 135, 138, 138, 162, 162, 179, 179, 188, 188, 200, 200, 204, 204, 212, 212, 234, 234, 235, 235, 259, 259, 274, 274, 279, 279, 310, 310, 320, 320, 333, 333, 346, 346, 356, 356, 430, 430, 440, 440, 465, 465, 470, 470, 538, 538, 552, 552, 560, 560, 562, 562, 737, 737, 803, 803], "q = (1/2, 1/2, 1/2)": [86, 86, 92, 92, 129, 129, 139, 139, 147, 147, 148, 148, 168, 168, 188, 188, 208, 208, 220, 220, 226, 226, 258, 258, 268, 268, 279, 279, 282, 282, 306, 306, 322, 322, 363, 363, 370, 370, 394, 394, 403, 403, 408, 408, 468, 468, 484, 484, 535, 535, 546, 546, 555, 555, 564, 564, 735, 735, 790, 790], "q = (1/2, 0, 0)": [88, 95, 99, 115, 121, 127, 130, 130, 136, 154, 158, 178, 187, 192, 207, 208, 209, 212, 230, 233, 233, 242, 242, 244, 248, 259, 280, 280, 288, 295, 309, 314, 321, 321, 330, 332, 357, 362, 370, 377, 388, 394, 422, 434, 459, 474, 498, 498, 508, 512, 518, 528, 577, 586, 588, 600, 741, 745, 801, 801], "q = (0, 1/2, 1/2)": [93, 93, 105, 105, 119, 119, 126, 126, 146, 146, 173, 173, 199, 199, 214, 214, 218, 218, 222, 222, 240, 240, 266, 266, 274, 274, 283, 283, 286, 286, 293, 293, 320, 320, 322, 322, 360, 360, 384, 384, 404, 404, 428, 428, 456, 456, 487, 487, 513, 513, 523, 523, 589, 589, 593, 593, 745, 745, 800, 800], "q = (0, 1/2, 0)": [95, 95, 103, 103, 118, 118, 139, 139, 162, 162, 170, 170, 181, 181, 192, 192, 203, 203, 234, 234, 242, 242, 250, 250, 261, 261, 285, 285, 303, 303, 306, 306, 324, 324, 335, 335, 345, 345, 378, 378, 411, 411, 425, 425, 463, 463, 480, 480, 523, 523, 549, 549, 555, 555, 592, 592, 742, 742, 797, 797], "q = (1/2, 0, 1/2)": [96, 96, 98, 98, 119, 119, 140, 140, 153, 153, 160, 160, 187, 187, 201, 201, 213, 213, 218, 218, 241, 241, 250, 250, 260, 260, 264, 264, 300, 300, 309, 309, 323, 323, 330, 330, 351, 351, 379, 379, 402, 402, 421, 421, 473, 473, 488, 488, 513, 513, 550, 550, 564, 564, 584, 584, 740, 740, 799, 799], "q = (1/2, 1/2, 0)": [105, 105, 107, 107, 114, 114, 139, 139, 146, 146, 154, 154, 170, 170, 180, 180, 213, 213, 228, 228, 232, 232, 243, 243, 277, 277, 285, 285, 301, 301, 310, 310, 343, 343, 356, 356, 358, 358, 380, 380, 402, 402, 406, 406, 472, 472, 480, 480, 532, 532, 538, 538, 547, 547, 586, 586, 742, 742, 789, 789]}, "dispersion_cm-1": {"(ζ, 0, 0)": {"ζ = 0": [0, 0, 0, 94, 105, 134, 148, 153, 154, 164, 169, 177, 186, 191, 199, 201, 204, 207, 213, 220, 222, 223, 244, 254, 258, 260, 272, 284, 285, 286, 291, 301, 318, 326, 327, 328, 328, 360, 364, 390, 411, 417, 450, 450, 456, 468, 472, 481, 529, 541, 547, 554, 557, 557, 560, 562, 715, 738, 788, 813], "ζ = 1/4*": [70, 72, 95, 107, 117, 124, 141, 150, 152, 162, 163, 167, 178, 188, 192, 199, 203, 205, 222, 223, 228, 240, 255, 259, 263, 266, 272, 279, 284, 285, 302, 307, 314, 321, 327, 332, 352, 353, 361, 378, 402, 412, 431, 438, 466, 474, 484, 486, 514, 525, 533, 539, 571, 573, 576, 579, 730, 745, 792, 809], "ζ = 1/2": [88, 95, 99, 115, 121, 127, 130, 130, 136, 154, 158, 178, 187, 192, 207, 208, 209, 212, 230, 233, 233, 242, 242, 244, 248, 259, 280, 280, 288, 295, 309, 314, 321, 321, 330, 332, 357, 362, 370, 377, 388, 394, 422, 434, 459, 474, 498, 498, 508, 512, 518, 528, 577, 586, 588, 600, 741, 745, 801, 801]}, "(0, ζ, 0)": {"ζ = 0": [0, 0, 0, 94, 104, 134, 150, 153, 154, 161, 171, 177, 186, 191, 199, 201, 207, 210, 211, 220, 222, 223, 225, 244, 258, 263, 272, 279, 284, 286, 292, 317, 325, 326, 327, 327, 345, 362, 364, 390, 403, 417, 443, 450, 450, 456, 474, 481, 529, 542, 554, 557, 557, 560, 562, 569, 713, 738, 788, 813], "ζ = 1/4*": [56, 61, 98, 104, 108, 125, 141, 147, 162, 162, 167, 173, 180, 182, 192, 199, 200, 209, 217, 224, 229, 237, 248, 252, 256, 266, 276, 285, 288, 299, 300, 312, 319, 321, 334, 341, 347, 353, 356, 395, 400, 409, 435, 446, 457, 457, 477, 482, 529, 534, 541, 544, 558, 558, 584, 585, 724, 742, 789, 810], "ζ = 1/2": [95, 95, 103, 103, 118, 118, 139, 139, 162, 162, 170, 170, 181, 181, 192, 192, 203, 203, 234, 234, 242, 242, 250, 250, 261, 261, 285, 285, 303, 303, 306, 306, 324, 324, 335, 335, 345, 345, 378, 378, 411, 411, 425, 425, 463, 463, 480, 480, 523, 523, 549, 549, 555, 555, 592, 592, 742, 742, 797, 797]}, "(0, 0, ζ)": {"ζ = 0": [0, 0, 0, 94, 105, 134, 148, 153, 155, 169, 176, 177, 186, 191, 199, 201, 204, 207, 213, 215, 222, 223, 244, 254, 258, 260, 272, 284, 285, 286, 287, 296, 318, 326, 327, 328, 343, 362, 364, 390, 411, 416, 449, 450, 450, 456, 468, 481, 529, 541, 547, 554, 557, 557, 562, 567, 718, 738, 788, 813], "ζ = 1/4*": [42, 45, 75, 90, 100, 141, 143, 148, 157, 164, 179, 188, 188, 191, 194, 199, 199, 208, 212, 215, 218, 229, 244, 247, 255, 261, 275, 277, 284, 288, 296, 301, 318, 323, 325, 334, 342, 357, 358, 376, 420, 421, 446, 448, 455, 459, 469, 478, 532, 543, 547, 555, 556, 558, 562, 566, 726, 740, 793, 810], "ζ = 1/2": [74, 74, 80, 80, 135, 135, 138, 138, 162, 162, 179, 179, 188, 188, 200, 200, 204, 204, 212, 212, 234, 234, 235, 235, 259, 259, 274, 274, 279, 279, 310, 310, 320, 320, 333, 333, 346, 346, 356, 356, 430, 430, 440, 440, 465, 465, 470, 470, 538, 538, 552, 552, 560, 560, 562, 562, 737, 737, 803, 803]}}, "density_of_states": {"bin_width_cm-1": 50, "percent_of_modes": [0, 4, 10, 12, 12, 11, 11, 7, 6, 7, 7, 7, 0, 0, 3, 2, 1]}, "mean_frequency_cm-1": 337, "mean_frequency_by_element_cm-1": {"Ca": 211, "Fe": 248, "Ta": 180, "O": 421}, "debye_temperature_of_the_mean_frequency_K": 647, "widest_gap_cm-1": 111, "branch_groups": [{"branches": 48, "range_cm-1": [0, 498], "kinetic_energy_percent": {"O": 51, "Ca": 25, "Fe": 12, "Ta": 12}}, {"branches": 8, "range_cm-1": [508, 600], "kinetic_energy_percent": {"O": 98}}, {"branches": 2, "range_cm-1": [711, 746], "kinetic_energy_percent": {"O": 95}}, {"branches": 2, "range_cm-1": [788, 813], "kinetic_energy_percent": {"O": 98}}], "zero_point_energy_meV_per_atom": 62.7, "vibrational_free_energy_meV_per_atom": {"50 K": 63, "100 K": 61, "200 K": 53, "298 K": 36, "600 K": -51, "1000 K": -223}, "vibrational_entropy_J_per_K_mol_atoms": {"50 K": 0.9, "100 K": 4.3, "200 K": 12.6, "298 K": 19.7, "600 K": 34.9, "1000 K": 47.1}, "isochoric_heat_capacity_J_per_K_mol_atoms": {"50 K": 2.4, "100 K": 8.0, "200 K": 15.9, "298 K": 19.7, "600 K": 23.3, "1000 K": 24.3}, "isochoric_specific_heat_at_298_K_J_per_g_K": 0.476, "mean_on_site_force_constant_N_per_m": {"Ca": 122, "Fe": 234, "Ta": 495, "O": 196}, "rms_displacement_along_one_axis_at_298_K_Å": {"Ca": 0.082, "Fe": 0.063, "Ta": 0.054, "O": 0.079}, "rms_displacement_along_one_axis_at_0_K_Å": {"Ca": 0.048, "Fe": 0.038, "Ta": 0.027, "O": 0.056}, "rms_displacement_by_axis_at_298_K_Å": {"Ca": {"a": 0.081, "b": 0.08, "c": 0.084}, "Fe": {"a": 0.064, "b": 0.063, "c": 0.062}, "Ta": {"a": 0.055, "b": 0.054, "c": 0.055}, "O": {"a": 0.078, "b": 0.079, "c": 0.079}}}, "ground_state": {"method": "r²SCAN+U", "program": "dft", "energy_above_hull_meV_per_atom": 0, "magnetic_order": "antiferromagnetic"}, "notes_on_the_results": {"notes": ["The optical frequencies at Γ are without the shift of the longitudinal modes, which takes none above the highest.", "The zone's boundary is listed only where a wave doubles the cell. The softest mode there has 55% of its kinetic energy on Ta, 18% on O, 16% on Ca and 12% on Fe, and moves the atoms mostly along a. Ta moves furthest.", "The forces are those of its calculated antiferromagnetic order at 0 K.", "The remaining notes are on the crystal's structure and ground state.", "Learned potentials relaxed some other structures of this formula and put them higher, and DFT didn't calculate them, so one may still be lower."]}, "run_times": {"this_property": ["r²SCAN+U single point, 146 runs (spin-polarised): from 21 s (40 atoms, 32 k-points) to 92 s (80 atoms, 16 k-points) on 16 vCPUs (AMD EPYC), summing to 2.4 h.", "PBEsol+U single point, 2 runs (40 atoms, spin-polarised): 13 s (24 k-points) and 36 s (96 k-points) on 16 vCPUs (AMD EPYC).", "PBEsol+U relaxation (40 atoms, 24 k-points, spin-polarised, 5 steps): 25 s on 16 vCPUs (AMD EPYC).", "PBEsol+U single point with band energies, 2 runs (40 atoms, 96 k-points, spin-polarised): 57 s (bands at 53 k-points) and 70 s (bands at 73 k-points) on 16 vCPUs (AMD EPYC).", "PBEsol+U DFPT permittivity and Born charges with their ground state (40 atoms, 32 k-points, further k-points of its own for the field's response, spin-polarised): 3.5 min on 16 vCPUs (AMD EPYC).", "phonopy, phonon spectrum and thermal properties from given force constants (20 atoms): 7 s on 4 vCPUs (AMD EPYC).", "phonopy, phonon density of states from given force constants (20 atoms): 4 s on 4 vCPUs (AMD EPYC).", "phonopy, phonon dispersion from given force constants (20 atoms): 2 s on 4 vCPUs (AMD EPYC).", "Together these used 41 vCPU-hours."]}}